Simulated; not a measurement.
{"material": "amorphous Sn₆₂Ge₁₆In₁₁Zn₁₁ oxide", "family": "amorphous oxide semiconductors", "design": {"base": "Sn", "second": "In", "second_percent": 11, "third": "Zn", "third_percent": 11, "fourth": "Ge", "fourth_percent": 16}, "nominal_atomic_percent": {"Ge": 5.64, "In": 3.88, "O": 64.73, "Sn": 21.87, "Zn": 3.88}, "method": "One cell of this glass, which learned potentials quenched from the melt and DFT then relaxed. One cell's values scatter about the glass's. Springs kept the hot anions from pairing. So fast a quench leaves more disorder than a real glass has, and the composition may really crystallise or unmix. VASP then calculated the cells in r²SCAN+rVV10 at one k-point, without spin. A cell counts as relaxed if no force is over 0.15 eV/Å. A learned potential proposes how the ions follow a strain or a field, and directions in which it slides are pinned. That can leave one cell's modulus a fifth too high. The moduli are Voigt's averages, an upper bound. Neighbours are counted within 1.32 times the cation's usual distance to its three nearest anions, and their means are over the cations. The mean bond length averages each kind of bond's median. The formation energy is from the elements' crystals and molecules, whose runs had their own cutoff and k-meshes, with no correction. The electrons' responses are plain r²SCAN's. ε∞ is from our DFT code, by perturbation theory on a 3×3×3 mesh, with the cells as VASP had relaxed them. The ions' part of κ is VASP's, with Born charges from a finite field at one k-point. The spectrum is VASP's, of independent electrons on a 3×3×3 mesh, with the empty bands raised by HSE06's shift. Tauc's line is fitted where α is 30,000 to 200,000 per cm, and no gap is given where it ends well below the cells' lowest transitions. The index is at 633 nm, from our DFT code's ε∞, with that spectrum's dispersion.", "check_against_measurements": {"summary": "Against measurements on dense films and bulk glasses of oxides and oxynitrides, this method's mean error, and its root-mean-square error in a change, were: density 1% low and 5% (45 cases); Young's modulus 18% low and 21% (29 cases); index 1% high and 3% (34 cases); dielectric constant κ 3% low and 37% (76 cases); Tauc gap 13% low and 23% (31 cases, and 1 with no value). Over amorphous materials of all sorts, they were 1% high and 2% for 50 bond lengths, and 1% high and 13% for 53 coordination numbers. No formation energy or thermal conductivity was compared. Those cases had ε∞ from VASP's finite field at one k-point, so the index and κ with our DFT code's ε∞ haven't been compared with measurements.", "properties": {"density": {"bar": "met", "least_change_taken_as_resolved": "12%"}, "Young's modulus": {"bar": "missed, with an error in a change of 21% (23% among films), against a bar of 11% and 64% for predicting no change", "least_change_taken_as_resolved": "26%"}, "refractive index": {"bar": "missed, with an error in a change of 4.1% among films, against a bar of 3.5% and 19% for predicting no change", "least_change_taken_as_resolved": "7%"}, "dielectric constant κ": {"bar": "missed, with an error in a change of 37% (45% among films), against a bar of 15% and 90% for predicting no change", "least_change_taken_as_resolved": "57%"}, "mean bond length": {"bar": "missed, with an error in a change of 2.7% among films, against a bar of 2% and 22% for predicting no change", "least_change_taken_as_resolved": "4%"}, "mean coordination number": {"bar": "missed, with an error in a change of 13% (15% among films), against a bar of 10% and 69% for predicting no change", "least_change_taken_as_resolved": "17%"}}}, "atoms_in_the_cell": {"Ge": 6, "In": 4, "O": 66, "Sn": 22, "Zn": 4}, "density_g_per_cm3": 6.3, "youngs_modulus_gpa": 124.624, "mean_coordination": 5.5, "mean_bond_length_angstrom": 2.034, "formation_energy_ev_per_atom": -1.749, "static_dielectric_constant": 14.149, "refractive_index": 2.096, "bulk_modulus_gpa": 105.335, "shear_modulus_gpa": 47.829, "electronic_dielectric_constant": 4.185, "hse06_gap_between_levels_at_gamma_ev": 2.43, "failures": [], "structure_from_the_learned_potential": {"cubic_cell_side_angstrom": 10.858, "positions_angstrom": {"Ge": [[8.933, 6.501, 9.688], [9.52, 3.029, 2.463], [5.315, 2.343, 1.884], [10.712, 7.009, 1.395], [1.367, 7.474, 6.085], [0.367, 1.735, 6.149]], "In": [[2.316, 2.0, 3.219], [5.871, 2.117, 5.259], [7.34, 7.629, 1.704], [1.358, 8.089, 9.492]], "O": [[0.877, 9.274, 6.287], [8.533, 1.597, 2.069], [3.478, 8.557, 8.659], [1.373, 10.148, 9.729], [1.532, 4.416, 0.652], [0.555, 9.751, 3.314], [8.474, 7.981, 10.685], [9.017, 4.129, 3.702], [8.965, 10.096, 3.357], [0.863, 8.392, 1.003], [6.215, 10.75, 7.524], [1.6, 4.283, 8.899], [7.789, 5.411, 10.38], [5.641, 7.11, 0.534], [1.007, 6.933, 7.774], [0.489, 5.875, 2.589], [4.855, 2.513, 7.286], [4.118, 4.806, 1.135], [9.852, 4.781, 8.794], [7.62, 1.867, 7.055], [6.126, 8.535, 3.248], [6.863, 3.542, 8.752], [3.589, 2.074, 1.432], [7.045, 0.851, 10.14], [10.58, 6.46, 10.556], [4.677, 5.828, 4.303], [8.55, 8.965, 5.958], [1.948, 3.075, 6.523], [5.625, 8.425, 5.886], [5.98, 9.07, 9.351], [1.466, 5.612, 5.659], [2.795, 6.949, 10.52], [4.813, 5.006, 9.471], [9.859, 0.507, 5.784], [3.097, 7.391, 2.736], [2.249, 4.062, 3.549], [9.706, 10.686, 0.223], [9.012, 10.404, 8.518], [6.931, 0.379, 4.911], [6.517, 4.096, 5.757], [0.973, 1.036, 7.7], [7.222, 9.702, 1.219], [9.578, 2.263, 9.505], [10.857, 7.542, 4.798], [5.542, 0.723, 2.422], [6.255, 3.057, 0.566], [3.881, 1.276, 9.345], [3.861, 5.107, 6.93], [9.528, 3.761, 0.87], [6.662, 6.39, 7.633], [3.483, 9.783, 3.795], [3.571, 9.691, 0.639], [9.664, 5.656, 6.136], [6.941, 5.568, 2.129], [3.013, 7.943, 5.749], [9.14, 7.444, 8.242], [7.841, 6.506, 4.588], [3.615, 10.794, 6.75], [9.289, 7.248, 2.422], [3.877, 2.426, 4.788], [0.099, 2.042, 2.77], [1.675, 0.279, 1.729], [1.417, 1.029, 4.916], [10.27, 3.156, 6.573], [5.986, 3.196, 3.299], [1.104, 1.828, 10.382]], "Sn": [[10.663, 0.519, 9.378], [3.005, 1.661, 7.516], [4.446, 8.238, 10.391], [6.514, 5.053, 3.984], [10.318, 0.172, 2.095], [9.851, 5.947, 4.066], [4.446, 7.92, 4.281], [6.134, 1.653, 8.593], [2.298, 9.185, 2.271], [7.798, 9.809, 10.156], [3.179, 4.362, 5.264], [10.242, 9.494, 4.913], [0.109, 3.691, 10.291], [2.711, 0.654, 0.025], [8.056, 10.833, 6.648], [0.42, 4.89, 7.267], [6.947, 10.401, 3.079], [5.657, 4.705, 7.582], [4.841, 9.286, 7.436], [8.153, 7.019, 6.563], [2.988, 4.965, 10.284], [5.997, 5.1, 0.352]], "Zn": [[8.112, 2.267, 0.157], [2.413, 10.169, 5.376], [8.713, 3.258, 7.931], [2.56, 5.505, 2.314]]}}, "structure_relaxed_by_dft": {"cubic_cell_side_angstrom": 10.833, "positions_angstrom": {"Ge": [[8.918, 6.48, 9.654], [9.471, 3.003, 2.476], [5.292, 2.343, 1.875], [10.686, 6.991, 1.397], [1.376, 7.466, 6.079], [0.37, 1.754, 6.124]], "In": [[2.308, 1.994, 3.21], [5.863, 2.116, 5.247], [7.321, 7.611, 1.708], [1.354, 8.069, 9.484]], "O": [[0.884, 9.262, 6.293], [8.482, 1.571, 2.072], [3.465, 8.532, 8.635], [1.38, 10.132, 9.699], [1.515, 4.4, 0.661], [0.574, 9.711, 3.316], [8.469, 7.955, 10.671], [8.97, 4.124, 3.708], [8.954, 10.061, 3.342], [0.867, 8.376, 0.999], [6.2, 10.72, 7.508], [1.594, 4.255, 8.871], [7.767, 5.395, 10.35], [5.614, 7.089, 0.556], [1.006, 6.916, 7.766], [0.479, 5.847, 2.595], [4.84, 2.513, 7.264], [4.118, 4.765, 1.146], [9.816, 4.793, 8.781], [7.594, 1.873, 7.032], [6.122, 8.531, 3.248], [6.842, 3.536, 8.745], [3.567, 2.07, 1.412], [7.02, 0.833, 10.115], [10.568, 6.438, 10.532], [4.672, 5.807, 4.284], [8.533, 8.958, 5.941], [1.942, 3.064, 6.493], [5.654, 8.375, 5.885], [5.985, 9.008, 9.318], [1.461, 5.605, 5.643], [2.795, 6.919, 10.501], [4.792, 5.0, 9.449], [9.839, 0.524, 5.761], [3.097, 7.366, 2.733], [2.217, 4.047, 3.539], [9.696, 10.658, 0.214], [8.992, 10.388, 8.488], [6.923, 0.384, 4.885], [6.51, 4.097, 5.753], [0.968, 1.046, 7.681], [7.201, 9.684, 1.2], [9.558, 2.263, 9.462], [0.001, 7.535, 4.799], [5.507, 0.716, 2.411], [6.238, 3.042, 0.549], [3.873, 1.29, 9.329], [3.847, 5.101, 6.911], [9.496, 3.733, 0.878], [6.645, 6.373, 7.645], [3.496, 9.763, 3.787], [3.571, 9.668, 0.631], [9.621, 5.657, 6.131], [6.938, 5.547, 2.12], [3.033, 7.926, 5.745], [9.1, 7.458, 8.218], [7.813, 6.509, 4.573], [3.612, 10.763, 6.746], [9.269, 7.246, 2.429], [3.875, 2.424, 4.761], [0.08, 2.021, 2.781], [1.667, 0.275, 1.725], [1.419, 1.021, 4.896], [10.242, 3.173, 6.553], [5.992, 3.181, 3.29], [1.095, 1.827, 10.369]], "Sn": [[10.64, 0.519, 9.344], [2.996, 1.658, 7.497], [4.438, 8.213, 10.364], [6.516, 5.034, 3.973], [10.305, 0.151, 2.087], [9.824, 5.941, 4.068], [4.456, 7.897, 4.267], [6.116, 1.648, 8.576], [2.307, 9.16, 2.27], [7.791, 9.773, 10.12], [3.167, 4.356, 5.242], [10.23, 9.483, 4.911], [0.097, 3.68, 10.269], [2.701, 0.656, 0.026], [8.036, 10.819, 6.621], [0.41, 4.9, 7.254], [6.946, 10.4, 3.048], [5.638, 4.693, 7.569], [4.837, 9.246, 7.415], [8.103, 7.031, 6.543], [2.976, 4.936, 10.27], [5.986, 5.083, 0.346]], "Zn": [[8.087, 2.265, 0.141], [2.417, 10.149, 5.359], [8.679, 3.279, 7.904], [2.565, 5.486, 2.312]]}}, "run_times": ["r²SCAN response to a field in our DFT code, 4 runs (99 to 102 atoms): 27 to 35 s each on one H100."]}